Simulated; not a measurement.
{"property": "XPS core-level shifts at a defect", "host": "zinc-blende GaP", "formula": "GaP", "space_group": "F-43m", "defect": "Cd on a site of Ga", "symbol": "Cd_Ga(-1)", "charge": -1, "series": ["Core-level shifts of the host's atoms around a guest on a site of Ga in zinc-blende GaP"], "method": "Every value is calculated by DFT, and not measured, in the plane-wave PAW program VASP 6.6.1. The cell has 216 sites, on a lattice from r²SCAN in our DFT code, with one mean-value k-point, a cutoff of 410 eV, a finer grid for the density than usual and the PAW files Cd, Ga_GW and P_GW. The Ga that gets a hole has Ga_d_GW instead, whose d shell is in the valence, both with the hole and without, but not in the relaxation or the table of atoms. The start is the lowest state of this charge in an earlier search of many sites, shapes and spins, in r²SCAN and HSE06. Its relaxation is in the meta-GGA r²SCAN, as a closed shell. That state's bonds, charges and core levels are used to choose at most three atoms, within 5.5 Å of the defect. On that structure, r²SCAN, the screened hybrid HSE06 and the GGA PBEsol give each one's binding energy as the difference of two total energies (ΔSCF), without and with a whole core hole. Its electron leaves the cell, the valence electrons relax, and the atoms and the other core electrons are held. The hole has no spin, and there is no spin–orbit coupling. Such an energy holds a constant of the PAW file, so only its shift is given, from a reference in the same supercell. Our own code aligns each cell with the perfect one by its far atoms' core levels, and takes out the potential of a charged defect's images, as Kumagai and Oba's point charges (Phys. Rev. B 89, 195205) in the crystal's calculated static permittivity. Bader charges are from critic2, with the smooth valence density summed in the whole density's basins, so they can differ from all-electron ones. The warm-ups start from neutral atoms' density, which in a charged cell draws a harmless warning from VASP's mixer (BRMIX).", "definitions": "A positive shift is to a higher binding energy. It's that between two peaks of one sample, with one Fermi level, in the limit of few defects. A defect that moves the Fermi level also moves all the peaks together, which isn't counted. A charged defect's own potential is counted, with no screening by free carriers or by a nearby defect of the other sign. The initial-state part is from the Kohn–Sham core level in the ground state, and the screening part is the rest, which is negative where the electrons screen the hole better than at the reference. The final state is the one that an SCF with a closed shell reached, and there are no satellites, widths or intensities. Few atoms lie beside a dilute defect, so a shift doesn't show that its peak could be seen. A small v is a vacancy.", "lab_check": "This method missed its lab check, whose mark was a mean miss of 25%. On 36 shifts of a host's atom with one or two known bonds changed, r²SCAN's mean miss was 0.63 eV, or 56% of the measured shifts' mean size (59% in HSE06 and 52% in PBEsol). Of the 34 that were measured at 0.3 eV or more, it gave 33 the right sign and 1 almost no shift, but it gave the smaller shift of Si–H in silicon the wrong sign. All are lines of O, C, Si, Ge or As, so no metal's line was checked, and none was measured at a lone defect in a bulk crystal. They are of the same bond at a surface, at an interface or in a film, where its strain, screening and charge differ. Our shift was too large in 13 of the 14 where our defect was charged (mostly O–H), and too small in 15 of the 22 where it was neutral. On 6 shifts between two forms of a guest, mostly in heavily doped or implanted samples, r²SCAN's mean miss was 2.55 eV (89%), with every sign right. Most of that miss is from two shifts in SiO₂ between forms of opposite charge, which it made about 2.5 times too large.", "known_error": "In our tests in r²SCAN, a cell about twice as large moved 35 shifts at 16 charged defects by a mean 0.02 eV (1.5% of their mean size) and at most 0.08, and 12 shifts at 6 neutral ones by a mean 0.04 eV (6%) and at most 0.15, at a deep defect in silicon. A cutoff of 600 eV with harder PAW files for the light elements moved 20 shifts by a mean 0.01 eV (0.7%). Like atoms' core levels in the perfect cells differ by up to 0.04 eV, and mostly by under 0.01, so a shift of under 0.1 eV means little. Searching 61 defects again, with three times the random moves, found a lower state at 7 of their 183 stable charges (4%).", "notes": ["Cd's own line isn't given, as this defect is the reference for Cd's other forms in this crystal.", "With one k-point, atoms that should be alike beside a deep defect in silicon can differ in their places and shifts, and the most shifted of them is the one given. This host has shown the same error.", "In our tests on a few gas molecules, the frozen core of this PAW file for P made P 2p shifts about 8% larger than all-electron ΔSCF's in PySCF."], "lines": [{"line": "P 2p", "atom": "P5", "which": "the P whose bonds the defect changes most, or one of several such, which is on or near a site of its own, 2.5 Å from the nearest part of the defect", "neighbours_in_r²SCAN": "3 Ga at 2.32 Å and 1 Cd at 2.49 Å", "Bader_charge_in_r²SCAN_e": -0.81, "against": "the line of P in the perfect crystal", "shift_eV": {"r²SCAN": -0.71, "HSE06": -0.72, "PBEsol": -0.65}, "agreement_between_methods": "The three methods agree on the sign. They span 0.07 eV, or 10% of their mean size.", "parts_in_r²SCAN_eV": {"initial_state": -0.73, "screening": 0.02}, "alignment_and_images_included_in_r²SCAN_eV": -0.21, "reference_sites_in_r²SCAN": [{"neighbours": "4 Ga at 2.36 Å", "Bader_charge_e": -0.8}]}, {"line": "Ga 2p", "atom": "Ga9", "which": "of the Ga at and around the defect, the one with the largest initial-state shift, which is on or near a site of its own, 3.9 Å from the nearest part of the defect", "neighbours_in_r²SCAN": "4 P at 2.32 to 2.37 Å", "Bader_charge_in_r²SCAN_e": 0.8, "against": "the line of Ga in the perfect crystal", "shift_eV": {"r²SCAN": -0.34, "HSE06": -0.34, "PBEsol": -0.32}, "agreement_between_methods": "The three methods agree on the sign. They span 0.02 eV, or 6% of their mean size.", "parts_in_r²SCAN_eV": {"initial_state": -0.34, "screening": 0.0}, "alignment_and_images_included_in_r²SCAN_eV": -0.21, "reference_sites_in_r²SCAN": [{"neighbours": "4 P at 2.36 Å", "Bader_charge_e": 0.8}]}], "structure_in_r²SCAN": {"shape": "One Cd lies on a 4-fold site of Ga, with 4 P at 2.49 Å.", "largest_force_eV_per_Å": 0.02, "triplet_above_the_closed_shell_at_this_structure_and_k_point_eV": 2.09, "nearest_and_most_shifted_atoms": {"columns": "atom, x, y and z (Å from the defect's middle), Bader charge (e), and initial-state shift (eV; Ga 2p and P 2p) from its own site in the perfect crystal, or for one of the defect's own atoms from its reference. The initial-state shifts of Ga are rough here, with the d shell frozen, which has moved them by up to 0.6 eV, or more than their size", "rows": ["Cd1 0.000 0.000 0.000 +0.57 –", "P2 -1.436 1.439 -1.441 -0.80 -0.72", "P3 1.441 1.438 1.439 -0.81 -0.73", "P4 1.441 -1.439 -1.438 -0.81 -0.73", "P5 -1.439 -1.441 1.440 -0.81 -0.73", "Ga6 -2.737 2.739 -0.026 +0.80 -0.37", "Ga7 -2.739 0.024 -2.740 +0.80 -0.37", "Ga8 0.027 -2.740 -2.740 +0.80 -0.37", "Ga9 0.027 2.740 2.741 +0.80 -0.37", "Ga10 -0.022 2.740 -2.741 +0.80 -0.37", "Ga11 -2.740 -0.025 2.741 +0.80 -0.37", "Ga12 -2.740 -2.741 0.024 +0.80 -0.37", "Ga13 2.742 -2.740 -0.023 +0.80 -0.37", "Ga14 2.743 -0.024 -2.740 +0.80 -0.37", "Ga15 2.742 2.741 0.025 +0.80 -0.37", "Ga16 -0.023 -2.741 2.742 +0.80 -0.37", "Ga17 2.742 0.025 2.741 +0.80 -0.37"]}, "primitive_cell_Å": ["2.7260 -2.7260 0.0000", "-2.7260 0.0000 -2.7260", "2.7260 2.7260 0.0000"], "supercell_matrix": [[-3, -6, -3], [-3, 0, 3], [-3, 0, -3]], "nearest_image_Å": 16.4}, "run_times": ["r²SCAN relaxation in VASP, with core levels and a triplet's single point (216 atoms): 1,177 s on 16 vCPUs (AMD EPYC).", "r²SCAN relaxation of the perfect cell in VASP, with core levels (216 atoms): 505 s on 16 vCPUs (AMD EPYC).", "r²SCAN single point in VASP, and its Bader charges in critic2, 2 runs (216 atoms): 687 to 823 s each on 16 vCPUs (AMD EPYC).", "r²SCAN single points without a core hole and with each, in VASP, from a semilocal warm-up, 4 runs (216 atoms): 819 to 1,080 s each on 16 vCPUs (AMD EPYC, Intel Xeon).", "HSE06 single point without a core hole, in VASP, from a semilocal warm-up, 4 runs (216 atoms): 1,700 to 2,444 s each on 16 vCPUs (AMD EPYC).", "HSE06 single point with a core hole, in VASP, from a semilocal warm-up, 4 runs (216 atoms): 1,636 to 2,580 s each on 16 vCPUs (AMD EPYC, Intel Xeon).", "PBEsol single points without a core hole and with each, in VASP, from a semilocal warm-up, 4 runs (216 atoms): 366 to 4,480 s each on 16 vCPUs (AMD EPYC).", "PBEsol single point without a core hole, in VASP, from a semilocal warm-up (216 atoms): 176 s on 16 vCPUs (Intel Xeon)."]}